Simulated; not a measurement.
{"formula": "Bi2TeS2", "space_group": "R3m", "property": "point defect", "of": {"defect": "S vacancy", "site": ["S", "3a", 0, 0, 0.829]}, "method": {"name": "r²SCAN+rVV10 supercell at one k-point, searched from several starting structures in PBEsol, corrected for its size, and set against HSE06's band edges", "program": "VASP 6.6.1, with our DFT code for the band edges and the permittivity, and pydefect 0.10.1 for the correction", "known_error": "Seven anion vacancies' levels were 0.6 eV from measured ones on average; formation energies were 0.5 eV off for Schottky and Frenkel pairs, nearly all in halides, and a like calculation of neutral oxygen vacancies was 0.8 eV off."}, "notes": ["The remaining notes are on the crystal's structure and ground state.", "The ground state's two gaps alone don't show whether spin–orbit coupling has inverted the bands.", "Without spin–orbit coupling, the gap in r²SCAN+rVV10 of a compound of Pb, Bi or Po can be far wider than the real one, as it is in PbTe and Bi₂Te₃.", "With spin–orbit coupling a gap in r²SCAN+rVV10 is usually too narrow, unless the bands are inverted, so it needn't be nearer the real one than the gap without."], "caution": "Some of these results are doubtful; see the notes after them.", "structure": {"cell": {"a": 4.135, "c": 29.173}, "sites": [["Bi", "3a", 0, 0, 0], ["Bi", "3a", 0, 0, 0.2097], ["Te", "3a", 0, 0, 0.3957], ["S", "3a", 0, 0, 0.6035], ["S", "3a", 0, 0, 0.829]], "relaxed_in": "r²SCAN+rVV10", "starting_structure": "a calculated one, made by putting other elements into a structure from the Materials Project or the Crystallography Open Database and relaxing it with the learned potential PET-OMat"}, "values": {"host_band_gap_eV": 1.16, "stable_charges": [2, 0], "further_charges_may_be_stable": true, "transition_levels": [{"charges": "+2/0", "above_valence_band_eV": 0.95, "below_conduction_band_eV": 0.2}], "formation_energy_with_fermi_level_at_valence_band_top_eV": {"+2": -0.83, "+1": 0.31, "0": 1.08}, "formation_energy_with_fermi_level_in_mid_gap_eV": 0.33, "growth_for_these_energies": {"favours_the_defect": "most", "chemical_potentials_from_elements_at_0_K_eV": {"S": -0.76}, "in_equilibrium_with": ["the phases into which the crystal would decompose, in its place", "elemental Bi", "solid Bi₂S₃ from the Materials Project"]}, "opposite_growth": {"chemical_potentials_from_elements_at_0_K_eV": {"S": -0.29}, "in_equilibrium_with": ["the phases into which the crystal would decompose, in its place", "elemental Te", "solid Bi₂S₃ from the Materials Project", "solid Bi₂Te₂S from the Materials Project"], "adds_to_formation_energy_eV": 0.47}, "capture_of_a_carrier": {"charge_before": 0, "captures": "hole", "zero_phonon_line_eV": 0.77, "relaxation_energy_eV": 0.39, "mean_phonon_energy_meV": 13, "huang_rhys_factor": 30.0, "classical_barrier_to_nonradiative_capture_eV": 0.09, "emission_peak_if_radiative_eV": 0.38, "emission_width_at_300_K_eV": 0.34}}, "ground_state": {"method": "r²SCAN+rVV10", "program": "our DFT code", "energy_above_hull_meV_per_atom": 21, "magnetic_order": "none"}, "notes_on_the_results": {"notes": ["Charges from +2 to 0 were calculated, in a supercell of 50 atoms whose images lie 10.9 Å apart. There, at one mean-value k-point, away from Γ, VASP relaxed eight defect structures with PBEsol, and then, with r²SCAN+rVV10, the best at each charge that the defect held. A relaxation stops, often at its first step in the second functional, once it is predicted to gain under 4 meV more in the first or 8 meV in the second, and that gain is counted. One that runs out of steps may have up to 50 meV left. The size correction (after Kumagai and Oba) uses a static permittivity of 14 to 89 by axis. Of two sites it is on the one that is lowest at a charge of +2, by 0.45 eV in PBEsol. Its other charges were started only there, and on another site its levels may differ.", "Aligned by the mean electrostatic potential, HSE06's valence-band top lies 0.18 eV below r²SCAN+rVV10's, and its conduction-band bottom 0.06 eV above r²SCAN+rVV10's, whose gap is 0.92 eV with the supercell's settings. These values leave out spin–orbit coupling, which narrows the ground state's gap by 0.73 eV. Unless it is said below, a deep level stays put while those edges move, so its depth changes by that edge's shift.", "The level (+2/0) takes more than one electron at once (negative U), and there the charge +1 lies 0.18 eV higher.", "At a charge of +2, its 3 nearest Bi (at first 2.76 Å away) move about 0.2 Å outwards. At a charge of 0, its 3 nearest Bi (at first 2.76 Å away) move about 0.1 Å inwards.", "These energies put the crystal 21 meV per atom above its competing phases of other formulas, which is within the functional's error, so it is taken as level with them, which narrows the chemical potentials' range or fixes them.", "At a charge of 0 the defect can capture a hole from the valence-band top, which frees 0.77 eV. The atoms then move, by 5.8 amu^½ Å in mass-weighted distance, and give 0.39 eV to phonons, so the emission peaks at 0.38 eV. Of that relaxation, 0.08 eV is the correction for the cell's size, mostly for the ions' polarisation beyond it. The motion and its forces are only those within the cell. By the forces that set off that motion, the phonons' mean energy is 13 meV, and so the Huang–Rhys factor is 30. That makes the band 0.17 eV wide at half its height in the cold, and 0.34 eV at 300 K. The two states' parabolas cross 0.09 eV up, which is the classical barrier to capture without light. Any error in HSE06's gap passes into these energies. This capture is at the level (+1/0), 0.77 eV above the valence-band top and 0.38 eV below the conduction-band bottom. That isn't among the levels above, since the state at a charge of +1 misses being stable by 0.18 eV where it comes nearest. In that state, with one unpaired electron and 48% of the atoms' spin on three Bi, its 3 nearest Bi (at first 2.76 Å away) move about 0.05 Å outwards. Stiff modes rule the phonons' mean energy, so the Huang–Rhys factor is a lower bound. In our tests in GaN, this method's emission peaks were 0.15 to 0.9 eV too low.", "No run was made at a negative charge, since the search stops where PBEsol shows no level of the defect's own for more electrons, so such a state isn't ruled out.", "With the Fermi level less than 0.41 eV above the valence-band top its energy is below zero, so it would form until it had pushed the Fermi level back."]}, "run_times": {"this_property": ["Our DFT code, r²SCAN single point, 2 runs (5 atoms): 4 s (100 k-points) and 9 s (338 k-points) on 4 vCPUs.", "Our DFT code, r²SCAN single point with band energies, 3 runs (5 atoms): from 5 s (200 k-points, bands at 7 k-points) to 20 s (200 k-points, bands at 104 k-points) on 4 vCPUs (Intel Xeon), summing to 31 s.", "Our DFT code, HSE06 single point with band energies (5 atoms, 121 k-points, bands at 4 k-points): 70 s on 16 vCPUs (Intel Xeon).", "Our DFT code, r²SCAN DFPT Γ-point phonons, permittivity and Born charges with their ground state (5 atoms, 200 k-points, 675-point k-mesh for the density and further k-points of its own for the field's response): 1.7 min on 4 vCPUs (AMD EPYC).", "pydefect, finite-size charge corrections, 9 runs: 1 to 3 s each on 4 vCPUs, summing to 23 s.", "Its runs, timed or not, include those on the perfect crystal, and any on an element, but not those behind its hull of competing phases."]}}